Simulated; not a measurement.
{"formula": "Sr2Pb2GdCu3O8", "space_group": "P4/mmm", "property": "Bader charges", "method": {"name": "r²SCAN+U (U = 3 eV on Cu), with Bader's analysis of the density", "program": "our DFT code", "known_error": "In our tests on over 100 crystals, our DFT code's and VASP's mean charges of an element differed by 0.01 e in the median, and by about 0.3 e at most, in perchlorates, where our DFT code's match a calculation with all the electrons."}, "notes": ["Sites are numbered by element in the order of the structure's list, and are given only where an element's atoms differ by 0.05 e or more.", "A Bader charge is not an oxidation state: in a salt it's usually smaller, and in an alloy it also counts how the atoms share the space.", "Our own script averages the atoms' charges, and gives any maximum of the density on a bond between two like atoms of a non-metal or metalloid to those atoms.", "The values leave out spin–orbit coupling.", "The remaining notes are on the crystal's structure and ground state.", "In our tests on ten oxides and oxychlorides of divalent Cu, the gap in r²SCAN with a U missed measured ones by 0.4 eV on average, and was from 1.0 too narrow to 0.4 too wide.", "With spin–orbit coupling a gap in r²SCAN+U is usually too narrow, so it needn't be nearer the real one than the gap without.", "r²SCAN+U can choose the wrong magnetic order, or give one to a crystal that really has none.", "Where Cu is beyond divalent, the gap and the moments can be false: r²SCAN with a U gave both to LaCuO₃, whose films are paramagnetic metals (Wang et al., arXiv:2504.07369, 2025)."], "caution": "The crystal's structure or ground state is in some doubt; see the notes after the results.", "values": {"mean_charges_e": {"Sr": 1.62, "Pb": 1.17, "Gd": 2.14, "Cu": 0.91, "O": -1.3}, "charges_of_unlike_sites_e": {"Cu1": 0.5, "Cu2": 1.11, "O1": -1.26, "O2": -1.36, "O3": -1.3}, "mean_basin_volumes_Å3": {"Sr": 16.4, "Pb": 22.3, "Gd": 13.5, "Cu": 11.5, "O": 13.2}}, "structure": {"cell": {"a": 3.82, "c": 15.845}, "sites": [["Sr", "2g", 0, 0, 0.2205], ["Pb", "2h", 0.5, 0.5, 0.3865], ["Gd", "1a", 0, 0, 0], ["Cu", "1b", 0, 0, 0.5], ["Cu", "2h", 0.5, 0.5, 0.1067], ["O", "2g", 0, 0, 0.3826], ["O", "2h", 0.5, 0.5, 0.2511], ["O", "4i", 0, 0.5, 0.0938]], "relaxed_in": "r²SCAN+U (U = 3 eV on Cu)", "starting_structure": "a calculated one from the Materials Project"}, "ground_state": {"method": "r²SCAN+U", "program": "our DFT code", "energy_above_hull_meV_per_atom": 13, "magnetic_order": "antiferromagnetic"}, "notes_on_the_results": {"notes": ["The remaining notes are on the crystal's structure and ground state.", "The ground state's band edges weren't searched for again with spin–orbit coupling, so its gap with that may be too wide."]}, "run_times": {"this_property": ["Our DFT code, r²SCAN+U single point with Bader charges (32 atoms, 100 k-points, spin-polarised): 1.9 min on 16 vCPUs (AMD EPYC)."]}}